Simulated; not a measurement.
{"formula": "Ba2CaSi4B2O14", "space_group": "I-42m", "property": "dielectric response", "method": {"name": "r²SCAN perturbation theory, at 0 K", "program": "dft", "known_error": "In our tests against measurements, in r²SCAN, electronic permittivities of main-group and closed-shell compounds were typically 4% too high (65 crystals), and static ones under 20 were 4% off (85, mostly measured at room temperature)."}, "notes": ["The indices and the reflectance, at normal incidence, hold well below the gap and above the vibrations, and the polarisability is by Clausius and Mossotti's relation. A single permittivity is a mean over directions, and the single index and the reflectance follow from the mean electronic permittivity. The principal indices are listed lowest first, and the birefringence is their spread.", "Tensors have x along a and y in the plane of a and b, and a Born tensor is that of the atom at its site's listed position, with a row for each direction of the field. An element's sites are numbered in the structure's order.", "The listed frequencies are harmonic, at Γ and transverse, with each degenerate set given once. Stability away from Γ wasn't calculated.", "The static permittivity is for a cell that keeps its shape, so it leaves out any part from a piezoelectric strain.", "The remaining notes are on the crystal's structure and ground state.", "The gap in r²SCAN is typically 20 to 30% too narrow, by our tests."], "structure": {"cell": {"a": 10.947, "c": 10.296}, "sites": [["Ba", "8i", 0.2048, 0.2048, 0.4991], ["Ca", "4e", 0, 0, 0.2553], ["Si", "16j", 0.0146, 0.2987, 0.7636], ["B", "8f", 0.167, 0, 0], ["O", "8i", 0.0937, 0.0937, 0.0664], ["O", "16j", 0.0029, 0.1969, 0.3455], ["O", "16j", 0.0604, 0.2462, 0.9023], ["O", "16j", 0.1107, 0.3765, 0.2116]], "relaxed_in": "r²SCAN", "starting_structure": "a measured one from the Crystallography Open Database"}, "values": {"static_permittivity": 7.23, "electronic_permittivity": 2.67, "ionic_permittivity": 4.56, "refractive_index": 1.63, "principal_refractive_indices": [1.63, 1.637, 1.637], "birefringence": 0.007, "reflectance_below_the_gap": 0.058, "electronic_polarisability_Å3_per_formula_unit": 26.4, "static_permittivity_tensor": [[7.34, 0, 0], [0, 7.34, 0], [0, 0, 7.01]], "electronic_permittivity_tensor": [[2.68, 0, 0], [0, 2.68, 0], [0, 0, 2.66]], "born_charges_e": [{"site": "Ba", "mean": 2.65, "tensor": [[2.66, 0.19, -0.04], [0.19, 2.66, -0.04], [-0.07, -0.07, 2.61]]}, {"site": "Ca", "mean": 2.31, "tensor": [[2.41, 0.08, 0], [0.08, 2.41, 0], [0, 0, 2.12]]}, {"site": "Si", "mean": 3.2, "tensor": [[3.22, 0.01, -0.13], [-0.02, 3.31, -0.15], [0.12, -0.05, 3.06]]}, {"site": "B", "mean": 2.48, "tensor": [[2.5, 0, 0], [0, 2.35, 0.05], [0, -0.32, 2.59]]}, {"site": "O1", "mean": -1.77, "tensor": [[-1.89, 0.57, 0.03], [0.57, -1.89, 0.03], [0.06, 0.06, -1.54]]}, {"site": "O2", "mean": -1.83, "tensor": [[-1.73, 0.02, -0.08], [0.06, -1.85, 0.19], [-0.1, 0.18, -1.91]]}, {"site": "O3", "mean": -1.79, "tensor": [[-1.51, -0.24, -0.08], [-0.19, -1.59, 0.69], [-0.02, 0.65, -2.28]]}, {"site": "O4", "mean": -1.83, "tensor": [[-2.28, -0.9, 0.04], [-0.91, -1.97, -0.18], [-0.05, -0.19, -1.23]]}], "infrared_active_frequencies_cm-1": [56, 86, 96, 100, 110, 117, 120, 123, 134, 184, 200, 225, 225, 240, 243, 265, 270, 289, 309, 338, 356, 369, 386, 399, 409, 423, 434, 445, 468, 468, 483, 532, 562, 596, 650, 675, 762, 775, 898, 917, 921, 943, 944, 959, 998, 1013, 1020, 1057, 1090, 1100, 1107, 1130], "permittivity_that_each_adds": [0.14, 0.08, 0.0, 0.26, 0.22, 0.7, 0.59, 0.03, 0.26, 0.15, 0.01, 0.08, 0.0, 0.19, 0.0, 0.05, 0.01, 0.09, 0.11, 0.07, 0.0, 0.02, 0.03, 0.0, 0.03, 0.0, 0.01, 0.01, 0.13, 0.31, 0.0, 0.13, 0.03, 0.07, 0.0, 0.0, 0.05, 0.01, 0.0, 0.02, 0.18, 0.11, 0.14, 0.01, 0.02, 0.04, 0.04, 0.02, 0.08, 0.0, 0.0, 0.03], "other_optical_frequencies_cm-1": [52, 73, 81, 93, 99, 102, 137, 138, 169, 184, 196, 222, 252, 253, 305, 308, 320, 357, 370, 416, 420, 420, 424, 439, 457, 466, 468, 504, 515, 545, 549, 634, 661, 670, 734, 762, 850, 900, 927, 950, 956, 981, 1015, 1022, 1037, 1052, 1063, 1095, 1107], "highest_polar_longitudinal_frequency_cm-1": 1176}, "ground_state": {"method": "r²SCAN", "program": "dft", "energy_above_hull_meV_per_atom": 0, "magnetic_order": "none"}, "notes_on_the_results": {"notes": ["Of the 4.56 that the ions add to the mean permittivity, 0.70 comes from the vibration at 117 cm⁻¹ (kinetic energy 60% Ba and 26% O) and 0.59 from that at 120 cm⁻¹ (42% O, 37% Ba and 13% Si). The lowest vibration that adds 0.1 or more is at 56 cm⁻¹ (48% Ba and 40% O), and adds 0.14. The polar vibrations' mean frequency, weighted by what each adds and taken over inverse squares, is 142 cm⁻¹.", "The lowest optical vibration's kinetic energy is 74% Ba and 24% O, and the highest one's 57% O, 32% B and 11% Si."]}, "run_times": {"this_property": ["r²SCAN DFPT Γ-point phonons, permittivity and Born charges with their ground state (46 atoms, 3×3×3 k-mesh, further k-points of its own for the field's response): 2.9 min on 16 vCPUs (AMD EPYC)."]}}